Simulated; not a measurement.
{"subject": "Diffusion of N along the Σ5 (001) twist boundary of W (bcc)", "series": ["Solutes and the host's own atoms diffusing along the Σ5 (001) twist boundary of W (bcc), in which the moving element changes", "Diffusion of N along grain boundaries of W (bcc), in which the boundary changes", "Diffusion of N along the Σ5 (001) twist boundary of metals, in which the host changes"], "method": "Plane-wave PAW r²SCAN, at a cutoff of 510 eV, with no spin–orbit coupling, zero-point energy, tunnelling or entropy. The periodic cell has 164 sites and one defect, 10.0 Å from its images. Its size is fixed, as are the atoms at its second boundary, 13.9 Å away on one side and 12.6 Å on the other side. The perfect crystal's cell has 128 sites, and meshes that are about as dense. A learned potential proposed the defect's forms and the hops between them, some of several atoms at once, within about 4.5 Å of the boundary. An optimiser of ours then relaxed on r²SCAN's forces the forms that might be lowest, and the forms and saddles of the lowest routes, aiming at 0.03 eV/Å, on 4 k-points and with a Gaussian smearing of 0.25 eV. Those runs had no spin. Hops in which atoms pass from site to site in a ring round the cell were left out. Each relaxed hop was traced from end to end, in steps that move no atom by more than about 1 Å, so a short one may have no points but its ends and its top. No frequencies were calculated. Each energy is a single point on 23 k-points, with a search for lower electronic states, extrapolated from a smearing of 0.15 eV. There the program solves a few k-points and interpolates to the rest, and the search's trials take a coarser mesh. The other methods are such single points on r²SCAN's deciding structures, on 23 k-points, scaled to their own volume of W: PBEsol (480 eV, lengths × 0.9952) and RPBE (480 eV, lengths × 1.0091). Lengths, charges and moments are r²SCAN's. A route is a chain of hops that carries N on without end, at least partly along the named direction, and its migration barrier is its highest point over that defect's lowest form. Each activation energy counts from the lowest state in its own cell, so where the boundary binds the mover it can have a higher one than the crystal and still carry more. An activation energy adds the cost of forming that defect from the lowest state of N in the same cell, with the host's atoms taken from or given to the perfect crystal. N was made to travel only as an interstitial.", "known_errors": "In random cases without a gap, a second search, twice as hard and on another potential, changed the easiest direction's value by 0.03 eV on average (2% of the mean value), and by over 0.1 eV in 4 of 32, and the other direction's by 0.02 eV on average (1% of the mean value), and by over 0.1 eV in 3 of 32. In tests, mostly of metals' grain boundaries, a new search in a cell of about twice the area changed the easiest direction's value by 0.15 eV on average (8% of the mean value), and by over 0.1 eV in 7 of 12, and the other direction's by 0.13 eV on average (6% of the mean value), and by over 0.1 eV in 3 of 11. One ordered boundary or interface at 0 K isn't a real one, which is more disordered and has many routes.", "lab_check": "This sort missed its lab check, of activation energies in metals. Differences between guests in one metal were off by 0.41 eV, or 148% of their measured size. Differences between metals' self-diffusion were off by 0.50 eV, or 54% of their measured size. Most guests' measurements are of the triple product, which includes segregation, and were compared with the route's top over the guest in the perfect crystal. The median of three of our higher-energy boundaries stood for a polycrystal. Each was taken in its easiest direction, though a real polycrystal needs the harder ones too.", "clean_boundary": {"method": "r²SCAN", "crystal": "bcc", "sigma": 5, "disorientation_deg": 36.87, "energy_J_m2": 3.017, "excess_volume_A": 0.27, "work_of_separation_J_m2": 5.6, "roomiest_hole_radius_A": 2.18, "roomiest_hole_radius_in_the_bulk_A": 1.77, "repeat_in_coincidence_cells": 1, "found_by": "A search of 3,122 trials on interatomic potentials, ranked by the learned PET-MAD, varied the grains' slide, the boundary's number of atoms and its repeat, at the crystal's composition. r²SCAN relaxed the lowest candidates, and this is the lowest of those that ended soundly, or the simplest that ties with it. Another form lies within 3% of its energy."}, "in_the_perfect_crystal": [{"defect": "N on a site", "searched": {"PET-MAD": {"starts": 5, "forms": 1}, "r²SCAN": {"forms": 1}}, "forms": [{"form": "A", "N": {"neighbours_A": {"W": [2.04, 2.14, 2.14, 2.14, 2.15]}, "next_atom_beyond_those_A": 3.46, "Voronoi_volume_A3": 13.1, "from_the_nearest_W_site_A": 1.36, "Bader_charge_e": -1.5}, "over_the_lowest_form_eV": {"r²SCAN": 0.0}}], "lowest_form_over_the_lowest_state_of_N_here_eV": {"r²SCAN": 0.93, "PBEsol": 0.8, "RPBE": 0.73}}, {"defect": "N as an interstitial", "searched": {"PET-MAD": {"starts": 18, "forms": 1, "paths": 9}, "r²SCAN": {"forms": 1, "paths": 1}}, "forms": [{"form": "A", "N": {"neighbours_A": {"W": [1.91, 1.91, 2.21, 2.21, 2.21, 2.21]}, "next_atom_beyond_those_A": 3.56, "Voronoi_volume_A3": 9.4, "Bader_charge_e": -1.66}, "over_the_lowest_form_eV": {"r²SCAN": 0.0}}], "lowest_form_over_the_lowest_state_of_N_here_eV": {"r²SCAN": 0.0, "PBEsol": 0.0, "RPBE": 0.0}, "main_hops": [{"hop": 1, "between_forms": ["A", "A"], "atoms_that_move_A": [["N", 1.59]], "N_at_the_top": {"neighbours_A": {"W": [1.95, 1.95, 1.95, 1.95]}, "next_atom_beyond_those_A": 2.89, "Voronoi_volume_A3": 10.0, "Bader_charge_e": -1.54}, "top_over_its_two_ends_eV": {"r²SCAN": [0.82, 0.82]}, "top_over_the_lowest_form_eV": {"r²SCAN": 0.82}}], "lowest_route_in_any_direction": {"hops_in_a_repeat": 2, "repeat_A": 3.17, "highest_hop": 1, "migration_barrier_eV": {"r²SCAN": 0.82, "PBEsol": 0.76, "RPBE": 0.68}}}], "at_the_boundary": [{"defect": "N on a site", "searched": {"PET-MAD": {"starts": 42, "forms": 24}, "r²SCAN": {"forms": 2}}, "forms": [{"form": "A", "N": {"height_A": 0.2, "neighbours_A": {"W": [2.09, 2.14, 2.14, 2.22, 2.23, 2.31]}, "next_atom_beyond_those_A": 3.53, "Voronoi_volume_A3": 11.5, "from_the_nearest_W_site_A": 2.05, "Bader_charge_e": -1.59}, "over_the_lowest_form_eV": {"r²SCAN": 0.0}}], "lowest_form_over_the_lowest_state_of_N_here_eV": {"r²SCAN": 1.6, "PBEsol": 1.73, "RPBE": 1.53}}, {"defect": "N as an interstitial", "searched": {"PET-MAD": {"starts": 224, "forms": 85, "paths": 803}, "r²SCAN": {"forms": 16, "paths": 16, "further_tops_looked_at": 22}}, "forms": [{"form": "A", "N": {"height_A": 0.19, "neighbours_A": {"W": [2.14, 2.14, 2.25, 2.25, 2.25, 2.36, 2.37]}, "next_atom_beyond_those_A": 3.62, "Voronoi_volume_A3": 10.5, "Bader_charge_e": -1.58}, "over_the_lowest_form_eV": {"r²SCAN": 0.0}}, {"form": "B", "N": {"height_A": 1.51, "neighbours_A": {"W": [2.09, 2.09, 2.09, 2.1, 2.23, 2.23]}, "next_atom_beyond_those_A": 3.48, "Voronoi_volume_A3": 10.1, "Bader_charge_e": -1.64}, "over_the_lowest_form_eV": {"r²SCAN": 0.51}}, {"form": "C", "N": {"height_A": 1.14, "neighbours_A": {"W": [2.06, 2.08, 2.09, 2.14, 2.23, 2.25]}, "next_atom_beyond_those_A": 3.22, "Voronoi_volume_A3": 10.3, "Bader_charge_e": -1.61}, "over_the_lowest_form_eV": {"r²SCAN": 0.59}}, {"form": "D", "N": {"height_A": 1.15, "neighbours_A": {"W": [2.05, 2.08, 2.09, 2.15, 2.23, 2.26]}, "next_atom_beyond_those_A": 3.25, "Voronoi_volume_A3": 10.3, "Bader_charge_e": -1.61}, "over_the_lowest_form_eV": {"r²SCAN": 0.59}}, {"form": "E", "N": {"height_A": 2.06, "neighbours_A": {"W": [2.05, 2.08, 2.09, 2.14, 2.23, 2.27]}, "next_atom_beyond_those_A": 3.23, "Voronoi_volume_A3": 10.3, "Bader_charge_e": -1.61}, "over_the_lowest_form_eV": {"r²SCAN": 0.61}}, {"form": "F", "N": {"height_A": 2.04, "neighbours_A": {"W": [2.04, 2.09, 2.1, 2.12, 2.23, 2.29]}, "next_atom_beyond_those_A": 3.19, "Voronoi_volume_A3": 10.3, "Bader_charge_e": -1.6}, "over_the_lowest_form_eV": {"r²SCAN": 0.62}}, {"form": "G", "N": {"height_A": 1.47, "neighbours_A": {"W": [2.03, 2.05, 2.06, 2.12, 2.22, 2.48]}, "next_atom_beyond_those_A": 3.44, "Voronoi_volume_A3": 10.4, "Bader_charge_e": -1.61}, "over_the_lowest_form_eV": {"r²SCAN": 0.77}}, {"form": "H", "N": {"height_A": 1.46, "neighbours_A": {"W": [2.03, 2.05, 2.06, 2.12, 2.22, 2.47]}, "next_atom_beyond_those_A": 3.44, "Voronoi_volume_A3": 10.4, "Bader_charge_e": -1.61}, "over_the_lowest_form_eV": {"r²SCAN": 0.78}}, {"form": "I", "N": {"height_A": 2.67, "neighbours_A": {"W": [2.09, 2.09, 2.15, 2.18, 2.2, 2.26]}, "next_atom_beyond_those_A": 3.21, "Voronoi_volume_A3": 10.5, "Bader_charge_e": -1.59}, "over_the_lowest_form_eV": {"r²SCAN": 1.0}}, {"form": "J", "N": {"height_A": 2.67, "neighbours_A": {"W": [2.08, 2.08, 2.16, 2.18, 2.2, 2.26]}, "next_atom_beyond_those_A": 3.23, "Voronoi_volume_A3": 10.5, "Bader_charge_e": -1.59}, "over_the_lowest_form_eV": {"r²SCAN": 1.05}}, {"form": "K", "N": {"height_A": 0.47, "neighbours_A": {"W": [2.02, 2.02, 2.25, 2.32, 2.38, 2.48, 2.48]}, "next_atom_beyond_those_A": 3.58, "Voronoi_volume_A3": 10.9, "Bader_charge_e": -1.57}, "over_the_lowest_form_eV": {"r²SCAN": 1.41}}, {"form": "L", "N": {"height_A": 0.47, "neighbours_A": {"W": [2.02, 2.02, 2.26, 2.33, 2.37, 2.46, 2.47]}, "next_atom_beyond_those_A": 3.6, "Voronoi_volume_A3": 10.9, "Bader_charge_e": -1.57}, "over_the_lowest_form_eV": {"r²SCAN": 1.44}}], "lowest_form_over_the_lowest_state_of_N_here_eV": {"r²SCAN": 0.0, "PBEsol": 0.0, "RPBE": 0.0}, "main_hops": [{"hop": 1, "between_forms": ["B", "I"], "atoms_that_move_A": [["N", 1.91]], "N_at_the_top": {"height_A": 2.0, "neighbours_A": {"W": [1.97, 1.97, 2.1, 2.27]}, "next_atom_beyond_those_A": 2.71, "Voronoi_volume_A3": 11.2, "Bader_charge_e": -1.44}, "top_over_its_two_ends_eV": {"r²SCAN": [1.09, 0.59]}, "top_over_the_lowest_form_eV": {"r²SCAN": 1.6}}, {"hop": 2, "between_forms": ["B", "J"], "atoms_that_move_A": [["N", 1.93]], "N_at_the_top": {"height_A": 2.01, "neighbours_A": {"W": [1.97, 1.97, 2.1, 2.27]}, "next_atom_beyond_those_A": 2.71, "Voronoi_volume_A3": 11.2, "Bader_charge_e": -1.44}, "top_over_its_two_ends_eV": {"r²SCAN": [1.11, 0.56]}, "top_over_the_lowest_form_eV": {"r²SCAN": 1.61}}, {"hop": 3, "between_forms": ["I", "G"], "atoms_that_move_A": [["N", 1.8]], "N_at_the_top": {"height_A": 2.04, "neighbours_A": {"W": [1.94, 1.97, 2.18, 2.27]}, "next_atom_beyond_those_A": 2.59, "Voronoi_volume_A3": 11.1, "Bader_charge_e": -1.46}, "top_over_its_two_ends_eV": {"r²SCAN": [0.68, 0.91]}, "top_over_the_lowest_form_eV": {"r²SCAN": 1.68}}, {"hop": 4, "between_forms": ["J", "H"], "atoms_that_move_A": [["N", 1.81]], "N_at_the_top": {"height_A": 2.05, "neighbours_A": {"W": [1.94, 1.97, 2.18, 2.27]}, "next_atom_beyond_those_A": 2.59, "Voronoi_volume_A3": 11.1, "Bader_charge_e": -1.46}, "top_over_its_two_ends_eV": {"r²SCAN": [0.65, 0.92]}, "top_over_the_lowest_form_eV": {"r²SCAN": 1.7}}, {"hop": 5, "between_forms": ["F", "L"], "atoms_that_move_A": [["N", 2.81]], "N_at_the_top": {"height_A": 1.15, "neighbours_A": {"W": [1.94, 1.98, 2.04, 2.04]}, "next_atom_beyond_those_A": 2.89, "Voronoi_volume_A3": 12.1, "Bader_charge_e": -1.48}, "top_over_its_two_ends_eV": {"r²SCAN": [1.12, 0.3]}, "top_over_the_lowest_form_eV": {"r²SCAN": 1.74}}, {"hop": 6, "between_forms": ["E", "K"], "atoms_that_move_A": [["N", 2.83]], "N_at_the_top": {"height_A": 1.17, "neighbours_A": {"W": [1.94, 1.98, 2.03, 2.04]}, "next_atom_beyond_those_A": 2.92, "Voronoi_volume_A3": 12.2, "Bader_charge_e": -1.48}, "top_over_its_two_ends_eV": {"r²SCAN": [1.14, 0.35]}, "top_over_the_lowest_form_eV": {"r²SCAN": 1.76}}, {"hop": 7, "between_forms": ["K", "D"], "atoms_that_move_A": [["N", 2.82]], "N_at_the_top": {"height_A": 0.22, "neighbours_A": {"W": [1.95, 1.99, 2.01, 2.04]}, "next_atom_beyond_those_A": 2.87, "Voronoi_volume_A3": 12.1, "Bader_charge_e": -1.48}, "top_over_its_two_ends_eV": {"r²SCAN": [0.41, 1.23]}, "top_over_the_lowest_form_eV": {"r²SCAN": 1.82}}, {"hop": 8, "between_forms": ["L", "C"], "atoms_that_move_A": [["N", 2.81]], "N_at_the_top": {"height_A": 0.22, "neighbours_A": {"W": [1.94, 1.98, 2.01, 2.05]}, "next_atom_beyond_those_A": 2.86, "Voronoi_volume_A3": 12.1, "Bader_charge_e": -1.49}, "top_over_its_two_ends_eV": {"r²SCAN": [0.42, 1.27]}, "top_over_the_lowest_form_eV": {"r²SCAN": 1.86}}], "lowest_route_along_[310]": {"hops_in_a_repeat": 8, "repeat_A": {"[310]": 10.02, "[-130]": 0.0}, "highest_hop": 4, "migration_barrier_eV": {"r²SCAN": 1.7, "PBEsol": 1.55, "RPBE": 1.37}}, "lowest_route_along_[-130]": {"hops_in_a_repeat": 8, "repeat_A": {"[310]": 5.01, "[-130]": 5.01}, "highest_hop": 8, "migration_barrier_eV": {"r²SCAN": 1.86, "PBEsol": 1.83, "RPBE": 1.57}}}], "result": {"in the perfect crystal": {"carried_in_r²SCAN_by": "N as an interstitial", "activation_energy_eV": {"r²SCAN": 0.82, "PBEsol": 0.76, "RPBE": 0.68}}, "along [310]": {"carried_in_r²SCAN_by": "N as an interstitial", "activation_energy_eV": {"r²SCAN": 1.7, "PBEsol": 1.55, "RPBE": 1.37}}, "along [-130]": {"carried_in_r²SCAN_by": "N as an interstitial", "activation_energy_eV": {"r²SCAN": 1.86, "PBEsol": 1.83, "RPBE": 1.57}}, "segregation_energy_eV_negative_if_bound": {"r²SCAN": -3.52, "PBEsol": -3.35, "RPBE": -3.1}, "easiest_top_over_the_lowest_state_in_the_perfect_crystal_eV": {"r²SCAN": -1.82, "PBEsol": -1.8, "RPBE": -1.73}, "easiest_direction_less_the_perfect_crystal_eV": {"r²SCAN": 0.88, "PBEsol": 0.78, "RPBE": 0.69}, "agreement": "The methods agree on the sign. In r²SCAN, PBEsol and RPBE the activation energy is higher along the boundary. They span 0.19 eV, or 22% of the largest.", "with_the_segregation_energy_counted": {"about": "That difference plus the segregation energy is the change in the activation energy of the flux of N, while it's dilute and in equilibrium with the perfect crystal. A strongly bound one soon fills its sites, and then gains less.", "easiest_direction_less_the_perfect_crystal_eV": {"r²SCAN": -2.64, "PBEsol": -2.57, "RPBE": -2.41}, "agreement": "The methods agree on the sign. In r²SCAN, PBEsol and RPBE that flux has a lower activation energy along the boundary. They span 0.23 eV, or 9% of the largest."}, "log10_rates": {"about": "The common logarithm of (kT/h) exp(−E/kT), per second, with that activation energy as E. The prefactor is assumed, and entropies and correlation are left out, so it may be off by a few powers of ten.", "at_100_C": {"easiest direction": {"r²SCAN": -10.1, "PBEsol": -8.0, "RPBE": -5.6, "spread": 4.5}, "perfect crystal": {"r²SCAN": 1.8, "PBEsol": 2.6, "RPBE": 3.7, "spread": 1.9}}, "at_400_C": {"easiest direction": {"r²SCAN": 0.4, "PBEsol": 1.5, "RPBE": 2.9, "spread": 2.5}, "perfect crystal": {"r²SCAN": 7.0, "PBEsol": 7.5, "RPBE": 8.1, "spread": 1.1}}}}, "structures": {"of": "N as an interstitial, at the boundary, relaxed in r²SCAN", "cell_A": [[10.0212, 0.0, 0.0], [0.0, 10.0212, 0.0], [-1.0159, -0.998, 26.5271]], "boundary_at_z_A": 13.26, "symbols": "W W W W W W W W W W W W W W W W W W W W W W W W W W W W W W W W W W W W W W W W W W W W W W W W W W W W W W W W W W W W W W W W W W W W W W W W W W W W W W W W W W W W W W W W W W W W W W W W W W W W W W W W W W W W W W W W W W W W W W W W W W W W W W W W W W W W W W W W W W W W W W W W W W W W W W W W W W W W W W W W W W W W N", "lowest_form_A": [[3.92, 2.61, 0.4], [5.11, -0.62, 0.41], [2.42, -0.07, 0.87], [6.6, 2.07, 0.87], [4.51, -4.01, 0.87], [4.86, 0.54, 24.97], [2.14, -0.53, 24.98], [2.71, -3.55, 25.26], [4.3, 3.55, 25.27], [6.58, -1.28, 25.9], [5.44, -3.73, 25.91], [8.94, 7.62, 0.4], [10.12, 4.39, 0.41], [7.43, 4.94, 0.87], [11.61, 7.08, 0.87], [9.52, 1.0, 0.87], [9.87, 5.56, 24.97], [7.15, 4.48, 24.98], [7.72, 1.46, 25.26], [9.31, 8.56, 25.27], [11.58, 3.73, 25.9], [10.45, 1.28, 25.91], [7.5, -0.05, 2.29], [6.52, -2.96, 2.29], [3.54, -2.0, 2.36], [5.48, 4.0, 2.37], [4.51, 1.0, 2.44], [5.52, -1.0, 3.89], [3.5, 3.0, 3.9], [4.51, -4.01, 3.93], [6.53, 2.0, 3.95], [2.49, 0.0, 3.95], [7.52, -0.01, 5.5], [3.51, -2.0, 5.51], [6.51, -3.0, 5.5], [5.51, 4.01, 5.51], [4.51, 1.0, 5.54], [5.51, -1.0, 7.08], [4.51, -4.01, 7.08], [6.51, 2.0, 7.09], [3.51, 3.0, 7.09], [2.5, 0.01, 7.1], [7.52, -0.0, 8.66], [3.5, -2.0, 8.65], [0.49, -1.0, 8.65], [6.51, -3.0, 8.68], [4.51, 0.99, 8.7], [5.5, -1.01, 10.22], [4.53, -4.0, 10.21], [6.5, 2.0, 10.24], [3.5, 2.97, 10.28], [2.51, 0.04, 10.28], [0.5, -1.0, 11.73], [3.38, -2.09, 11.75], [7.6, 0.06, 11.76], [4.68, 0.82, 11.98], [6.31, -2.85, 11.96], [3.57, 2.76, 13.3], [2.43, 0.25, 13.3], [4.79, -4.6, 13.9], [6.46, 2.42, 13.7], [6.75, -0.44, 14.14], [4.23, -1.6, 14.14], [4.83, 0.66, 15.48], [6.17, -2.67, 15.5], [1.95, -0.57, 15.7], [4.05, 3.58, 15.7], [3.0, -3.51, 15.71], [6.97, -0.5, 17.17], [5.01, -4.5, 17.21], [6.01, 2.49, 17.2], [3.0, 1.51, 17.23], [4.04, -1.5, 17.17], [5.0, 0.5, 18.76], [6.01, -2.51, 18.76], [4.0, 3.52, 18.79], [3.0, -3.5, 18.78], [2.0, -0.51, 18.79], [1.0, -2.5, 20.35], [7.0, -0.49, 20.34], [5.01, -4.51, 20.35], [3.0, 1.51, 20.37], [4.01, -1.5, 20.36], [6.0, -2.5, 21.93], [4.97, 0.5, 21.93], [3.0, -3.49, 21.93], [4.0, 3.5, 21.94], [2.03, -0.49, 21.94], [1.0, -2.5, 23.44], [4.97, -4.56, 23.45], [7.04, -0.45, 23.45], [2.89, 1.62, 23.61], [4.1, -1.61, 23.6], [12.51, 4.96, 2.28], [11.54, 2.06, 2.29], [8.55, 3.01, 2.36], [10.5, 9.01, 2.37], [9.52, 6.01, 2.44], [10.52, 4.01, 3.89], [8.51, 8.02, 3.9], [9.52, 1.0, 3.94], [11.54, 7.01, 3.94], [7.5, 5.01, 3.95], [12.53, 5.0, 5.5], [8.52, 3.01, 5.51], [11.52, 2.01, 5.5], [10.52, 9.02, 5.51], [9.52, 6.01, 5.53], [10.52, 4.01, 7.08], [9.52, 1.0, 7.09], [11.52, 7.02, 7.09], [8.52, 8.02, 7.08], [7.51, 5.01, 7.1], [12.53, 5.01, 8.65], [8.51, 3.01, 8.66], [5.51, 4.0, 8.65], [11.52, 2.02, 8.7], [9.51, 6.01, 8.7], [10.52, 4.01, 10.22], [9.53, 1.01, 10.24], [11.49, 7.01, 10.21], [8.5, 7.98, 10.28], [7.52, 5.06, 10.28], [5.51, 4.0, 11.73], [8.43, 2.95, 11.76], [12.64, 5.1, 11.75], [9.71, 5.86, 11.96], [11.35, 2.19, 11.97], [8.54, 7.79, 13.28], [7.48, 5.24, 13.28], [9.55, 0.59, 13.69], [11.24, 7.61, 13.9], [11.79, 4.61, 14.14], [9.27, 3.44, 14.14], [9.86, 5.68, 15.5], [11.2, 2.35, 15.47], [6.98, 4.42, 15.7], [9.04, 8.61, 15.7], [8.01, 1.5, 15.71], [11.98, 4.51, 17.16], [10.02, 0.52, 17.2], [11.01, 7.51, 17.21], [8.01, 6.52, 17.23], [9.05, 3.51, 17.18], [10.01, 5.52, 18.76], [11.02, 2.51, 18.76], [9.01, 8.53, 18.79], [8.01, 1.51, 18.79], [7.02, 4.5, 18.79], [6.01, 2.5, 20.34], [12.01, 4.52, 20.34], [10.02, 0.5, 20.34], [8.01, 6.52, 20.37], [9.02, 3.51, 20.36], [11.02, 2.51, 21.93], [9.99, 5.51, 21.93], [8.01, 1.52, 21.94], [9.01, 8.51, 21.94], [7.04, 4.52, 21.94], [6.01, 2.51, 23.44], [9.98, 0.46, 23.45], [12.05, 4.56, 23.45], [7.9, 6.63, 23.6], [9.12, 3.4, 23.6], [3.0, -3.5, 13.46]], "top_of_the_easiest_route_A": [[3.92, 2.61, 0.4], [5.11, -0.62, 0.41], [2.42, -0.07, 0.87], [6.6, 2.07, 0.87], [4.51, -4.01, 0.87], [4.86, 0.54, 24.97], [2.14, -0.53, 24.98], [2.71, -3.55, 25.26], [4.3, 3.55, 25.27], [6.58, -1.28, 25.9], [5.44, -3.73, 25.91], [8.94, 7.62, 0.4], [10.12, 4.39, 0.41], [7.43, 4.94, 0.87], [11.61, 7.08, 0.87], [9.52, 1.0, 0.87], [9.87, 5.56, 24.97], [7.15, 4.48, 24.98], [7.72, 1.46, 25.26], [9.31, 8.56, 25.27], [11.58, 3.73, 25.9], [10.45, 1.28, 25.91], [7.5, -0.04, 2.29], [6.52, -2.94, 2.28], [3.53, -1.98, 2.36], [5.48, 4.01, 2.36], [4.51, 1.01, 2.43], [5.51, -0.98, 3.88], [3.5, 3.03, 3.89], [4.51, -3.98, 3.93], [6.53, 2.02, 3.95], [2.48, 0.03, 3.94], [7.52, 0.02, 5.49], [3.5, -1.97, 5.5], [6.51, -2.97, 5.5], [5.5, 4.04, 5.5], [4.5, 1.03, 5.52], [5.51, -0.97, 7.05], [4.51, -3.96, 7.06], [6.51, 2.04, 7.09], [3.5, 3.05, 7.06], [2.49, 0.05, 7.09], [7.52, 0.04, 8.65], [3.47, -1.94, 8.65], [0.5, -0.95, 8.66], [6.51, -2.96, 8.69], [4.5, 1.03, 8.6], [5.5, -0.98, 10.13], [4.53, -3.94, 10.2], [6.4, 2.0, 10.3], [3.48, 3.08, 10.2], [2.58, 0.14, 10.36], [0.53, -0.93, 11.72], [3.4, -2.07, 11.75], [7.6, 0.06, 11.76], [4.99, 0.3, 12.46], [6.13, -2.64, 12.2], [3.66, 2.67, 13.13], [2.44, 0.25, 13.32], [4.73, -4.59, 13.91], [6.33, 2.5, 13.83], [6.95, -0.57, 14.2], [4.15, -1.67, 14.21], [4.93, 0.54, 15.54], [6.13, -2.68, 15.57], [1.97, -0.61, 15.7], [4.04, 3.49, 15.65], [3.0, -3.57, 15.71], [6.99, -0.56, 17.22], [5.01, -4.56, 17.21], [6.01, 2.44, 17.19], [3.02, 1.45, 17.21], [4.04, -1.55, 17.22], [5.01, 0.46, 18.78], [6.02, -2.55, 18.78], [4.01, 3.47, 18.79], [3.01, -3.55, 18.8], [2.01, -0.54, 18.8], [1.0, -2.54, 20.35], [7.01, -0.53, 20.35], [5.01, -4.54, 20.35], [3.0, 1.48, 20.37], [4.01, -1.53, 20.38], [6.01, -2.53, 21.94], [4.98, 0.47, 21.94], [3.0, -3.52, 21.94], [4.01, 3.48, 21.94], [2.04, -0.52, 21.94], [1.0, -2.52, 23.45], [4.98, -4.57, 23.46], [7.05, -0.46, 23.46], [2.9, 1.6, 23.6], [4.11, -1.62, 23.61], [12.51, 4.97, 2.28], [11.53, 2.07, 2.28], [8.54, 3.03, 2.36], [10.49, 9.02, 2.36], [9.52, 6.02, 2.44], [10.52, 4.03, 3.88], [8.51, 8.04, 3.89], [9.52, 1.02, 3.93], [11.54, 7.03, 3.94], [7.49, 5.04, 3.94], [12.52, 5.04, 5.48], [8.51, 3.04, 5.5], [11.52, 2.04, 5.5], [10.51, 9.06, 5.5], [9.51, 6.05, 5.53], [10.51, 4.05, 7.05], [9.51, 1.04, 7.09], [11.51, 7.06, 7.08], [8.52, 8.05, 7.08], [7.51, 5.06, 7.09], [12.51, 5.09, 8.61], [8.49, 3.06, 8.65], [5.51, 4.06, 8.64], [11.52, 2.06, 8.68], [9.5, 6.07, 8.7], [10.52, 4.05, 10.14], [9.54, 1.07, 10.23], [11.48, 7.06, 10.24], [8.5, 8.02, 10.3], [7.53, 5.11, 10.28], [5.57, 4.18, 11.73], [8.4, 2.98, 11.72], [12.62, 5.11, 11.72], [9.99, 5.49, 12.3], [11.15, 2.39, 12.17], [8.64, 7.69, 13.17], [7.48, 5.27, 13.28], [9.73, 0.43, 13.86], [11.32, 7.51, 13.82], [11.91, 4.48, 14.16], [9.19, 3.4, 14.17], [9.93, 5.56, 15.54], [11.15, 2.34, 15.53], [6.98, 4.4, 15.7], [9.07, 8.5, 15.68], [8.02, 1.45, 15.7], [12.0, 4.45, 17.2], [10.02, 0.46, 17.2], [11.02, 7.45, 17.21], [8.03, 6.46, 17.22], [9.05, 3.47, 17.2], [10.02, 5.47, 18.78], [11.03, 2.46, 18.77], [9.02, 8.48, 18.8], [8.02, 1.47, 18.8], [7.02, 4.46, 18.8], [6.02, 2.47, 20.35], [12.02, 4.48, 20.35], [10.02, 0.47, 20.35], [8.02, 6.48, 20.37], [9.03, 3.48, 20.37], [11.02, 2.48, 21.93], [9.99, 5.48, 21.94], [8.02, 1.5, 21.94], [9.02, 8.49, 21.94], [7.05, 4.49, 21.94], [6.01, 2.5, 23.45], [9.99, 0.44, 23.46], [12.06, 4.54, 23.46], [7.91, 6.62, 23.61], [9.12, 3.39, 23.61], [4.44, 1.73, 11.22]]}, "run_times": ["search for forms and paths on the learned potential PET-MAD, 17 runs (128 to 165 atoms): 2 to 1,269 s each on 8 vCPUs (AMD EPYC, Intel Xeon).", "search for forms and paths on the learned potential PET-MAD (165 atoms): 2,724 s on 16 vCPUs (AMD EPYC).", "force constants on the learned potential PET-MAD, from which DFT's optimiser starts, 13 runs (164 to 165 atoms): 55 to 172 s each on 8 vCPUs (AMD EPYC, Intel Xeon).", "r²SCAN relaxations of forms, paths and saddles in the DFT code, 17 runs (164 to 165 atoms): 28 to 204 s each on one H100.", "r²SCAN single point, with a search for lower electronic states, in the DFT code, 25 runs (128 to 165 atoms): 38 to 60 s each on one H100.", "PBEsol stresses of the perfect crystal, for its lattice, in the DFT code (1 atoms): 4 s on 16 vCPUs (AMD EPYC).", "PBEsol single point, with a search for lower electronic states, in the DFT code, 9 runs (129 to 165 atoms): 16 to 43 s each on one H100.", "RPBE stresses of the perfect crystal, for its lattice, in the DFT code (1 atoms): 5 s on 16 vCPUs (AMD EPYC).", "RPBE single point, with a search for lower electronic states, in the DFT code, 9 runs (129 to 165 atoms): 18 to 38 s each on one H100.", "r²SCAN relaxations of forms, paths and saddles in the DFT code, 3 runs (128 to 129 atoms): 402 to 772 s each on 8 vCPUs (AMD EPYC 9755).", "PBEsol single point, with a search for lower electronic states, in the DFT code, 2 runs (128 atoms): 151 to 224 s each on 16 vCPUs (Intel Xeon, Intel Xeon 6975P-C).", "RPBE single point, with a search for lower electronic states, in the DFT code, 2 runs (128 atoms): 161 to 292 s each on 16 vCPUs (Intel Xeon, Intel Xeon 6975P-C).", "r²SCAN single point, with a search for lower electronic states, in the DFT code (128 atoms): 710 s on 16 vCPUs (Intel Xeon)."]}